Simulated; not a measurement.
{"formula": "TlScVCl6", "space_group": "P-31c", "property": "magnetocrystalline anisotropy and orbital moments", "method": {"name": "r²SCAN with spin–orbit coupling, in the projected form, by second variation", "program": "dft", "known_error": "On insulators with first-row d³ or high-spin d⁵ ions in our tests, it missed the measured anisotropy by up to 0.35 meV per magnetic atom. On eight of those in the DFT code, second variation missed by up to 0.13 meV, which was half of that crystal's measured value, and gave the wrong sign for one with a tiny anisotropy. r²SCAN has no unique form for spins that can tilt. On 60 random magnets with small cells, in the DFT code but with older PAW data and coarser k-meshes, the spin–orbit part in its multicollinear form, which we trust less, differed from the projected form's by a median of 21%, and had the other sign for 6. In the projected form, second variation came within 10% of self-consistent runs for 56 of the 58 of those that had both."}, "notes": ["These values belong to the calculated collinear order, which may well not be the real one, and another order would have others.", "Spin–orbit coupling is added to the collinear state by second variation. In r²SCAN the spin moments within atomic spheres are V ±2.46 μB. This calculation leaves out the U, so its moments and gap differ from the ground state's. Without spin–orbit coupling, and on a rough k-mesh, the gap is about 1.7 eV.", "With so heavy an element, second variation can be a third off a self-consistent result.", "The anisotropy is for 0 K, and includes the dipolar energy. We haven't tested the orbital moments against measurements.", "The remaining notes are on the crystal's structure and ground state.", "In our tests on five chlorides and bromides, the gap in r²SCAN with a U was up to 1.5 eV too narrow.", "r²SCAN+U+rVV10 can choose the wrong magnetic order, or give one to a crystal that really has none."], "caution": "Some of these results are doubtful; see the notes after them.", "structure": {"cell": {"a": 6.426, "c": 14.035}, "sites": [["Tl", "2b", 0, 0, 0], ["Sc", "2c", "1/3", "2/3", 0.25], ["V", "2d", "2/3", "1/3", 0.25], ["Cl", "12i", 0, 0.367, 0.6483]], "relaxed_in": "r²SCAN+U+rVV10 (U = 1 eV on V)", "starting_structure": "a calculated one from the Alexandria database"}, "values": {"anisotropy_constant_MJ_per_m3": -0.014, "anisotropy_energy_meV_per_magnetic_atom": -0.022, "easy_plane_at_right_angles_to": "c", "direction_is_clear_of_the_known_error": false, "orbital_moments_μB": {"spins along c": {"V": -0.026}, "spins along [1 −1 0]": {"V": -0.026}}}, "ground_state": {"method": "r²SCAN+U+rVV10", "program": "dft", "energy_above_hull_meV_per_atom": 23, "magnetic_order": "antiferromagnetic", "kind_of_order_is_decided_in_this_method": false}, "notes_on_the_results": {"notes": ["In the calculated order, spins are parallel out to 6.43 Å, and opposed in all of the V–V pairs at 7.94 Å and in all at 10.21 Å. The real crystal's pattern can be another.", "The spins come out lying in the plane at right angles to c. Along c they cost 0.0221 meV per magnetic atom more, so K = −0.0141 MJ/m³. K is less than semilocal functionals usually miss by in an insulator, so which direction is easier isn't settled.", "In meV per magnetic atom, the energy along [1 −1 0] less that along c is made of −0.0074 from spin–orbit coupling in second variation and −0.0148 from the dipolar fields between the atoms (without a sample's shape). Half the change in each element's spin–orbit energy is Tl −0.0074, Sc −0.0009, V −0.0019, Cl +0.0017. That splits what two elements cause together equally between them, and would add up to the first part if second order were exact.", "Orbital moments are means over a site's atoms, projected on orthogonalised (Löwdin) atomic orbitals, in second variation, and positive where parallel to the atom's spin.", "The dipolar part is summed over the spin density of the run without spin–orbit coupling. It leaves out each atom's field on itself, taking an atom to be all the points that lie nearest to it. With touching spheres as the atoms, it would be −0.0146 meV per magnetic atom, in place of −0.0148.", "In its projected form, r²SCAN sees the spin density only along the direction that is being tested, so a tilt of the spins away from that direction has no exchange field.", "The finest k-mesh has 256 points, with a smearing of 0.05 eV. The directions are compared by their free energies at that smearing. The PAW data and the cutoff, of 429 eV, are the defaults of the DFT code.", "The remaining notes are on the crystal's structure and ground state.", "The magnetic order is undecided, since the lowest states are too close to rank with confidence.", "The gap depends on the order: in r²SCAN+U+rVV10 and on the same k-points, another state, with a net moment of 3.0 μB per formula unit, has a gap that is 0.09 eV narrower."]}, "run_times": {"this_property": ["r²SCAN single point (18 atoms, 32 k-points, spin-polarised): 24 s on 4 vCPUs (Intel Xeon).", "NumPy and SciPy, dipolar sum over the spin density: 23 s on 4 vCPUs (Intel Xeon).", "r²SCAN single point with force-theorem magnetic anisotropy, continued from the converged state, 2 runs (18 atoms, 32 k-points, spin-polarised): 68 s and 2.6 min (256-point k-mesh for the non-self-consistent bands) on 4 vCPUs (Intel Xeon).", "Together these used 18 vCPU-minutes."]}}